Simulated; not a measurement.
{"subject": "A step of wet etching: the Si–O bond of Si(CH(CH₃)₂)(OH)₂–OSiH₃, attacked in water by water, with 3 further water molecules", "context": "The cluster is a free molecule that stands for one site of a low-k film or a silane's monolayer, with no lattice to hold it. The etchant is met in rinses and every aqueous bath. Clusters and etchants are crossed systematically, so this needn't be a workable etch, and one step's rate isn't a film's etch rate.", "cluster_smiles": "CC(C)[Si:1](O)(O)[O:2][SiH3]", "etchant_smiles": "[OH2:3]", "numbered_atoms": "1 is the centre, 2 leaves it, and 3 or an atom like it attacks. Protons on N, O, S and halogens are free to move, so the names are of the starting forms.", "total_charge": 0, "method": {"search": "A learned potential (OrbMol-v2), with a correction for the solvent that we fitted to DFT, searched at random for the complexes, intermediates and saddles, with protons passing directly or by way of the other molecules. It kept only paths on which the named etchant breaks the named bond, though a water may bind the centre too, and which leave the cluster's other bonds whole. So an attack by another of the molecules, on another bond or on a capping group may be faster. Most of that search ran on a quicker network that we taught to copy the potential, which then refined the lowest. All structures are closed shells, so no path by way of radicals, or of the solid's own electrons and holes, was searched.", "structures_and_vibrations": "B3LYP-D4 in PySCF, in a C-PCM continuum of water with SMD's radii (but at least 2 Å for metals), then converged the lowest candidates, followed each saddle downhill to both its ends by relaxations in short steps, and gave the vibrations, by differences of its forces. Its basis is def2-SVP on H to F, and def2-TZVP on heavier atoms without the main groups' f functions, with diffuse functions on N, chalcogens and halogens. Every structure, vibration and energy here is from DFT or beyond. ", "energies": "Final energies are single points by PySCF, in the def2-TZVPD basis with density fitting, in SMD's continuum of water at 25 °C, with SMD18's radii for Br and I and at least 2 Å for each metal. Elements past Kr have def2's scalar-relativistic core potentials, and there is no other relativity, no spin–orbit coupling and no counterpoise correction. The second continuum is C-PCM, with 1.2 times the van der Waals radii (1.32 Å for H, and at least 2.4 Å for metals) and no surface tensions. The values in a vacuum are on the same structures. There most ions with two or more negative charges don't bind their last electrons, which only the basis holds in. CCSD(T) is a composite estimate of its basis limit in a vacuum, with ωB97M-V's solvation energy added: Hartree–Fock in quadruple zeta, MP2's correlation extrapolated from triple and quadruple zeta (both by PySCF), and Psi4's DLPNO-CCSD(T) less its local MP2 in triple zeta, with its normal cut-offs, but for a tight one on pairs and looser ones on triples. The bases are jun-cc-pV(n+d)Z for H, B to F and Al to Cl, cc-pwCVnZ for the d block, and aug-cc-pwCVnZ less its highest diffuse shell for the heavier p block, with core potentials from Cu on. The d block's outer cores and the heavier p block's d shells are correlated, and other cores are frozen. On 14 small reactions of ours, the local approximation was 0.014 eV (0.6% of their mean size) from canonical CCSD(T) on average, and at most 0.04 eV (3%), and bound every complex a little too weakly.", "charges_and_bond_orders": "Charges, Wiberg's bond orders (both in intrinsic atomic orbitals) and frontier levels are ωB97M-V's in SMD. Atoms are numbered by their lines in that point's own structure, and angles are in degrees.", "free_energies": "A free energy adds to each method's energy the zero-point and thermal terms of a rigid rotor and harmonic oscillator, with Grimme's free-rotor entropy for soft modes, at 1 mol/L. Each state is the lowest arrangement that was found for it, with no symmetry number or entropy of conformers, so values are for one bond. Changes of conformer and of hydrogen bonds, the moves of protons away from an intermediate's centre or within the reactants' and products' complexes, and a metal's uptake of water are all taken to be fast.", "barriers_and_rates": "The barrier is the largest rise in free energy along the path, from the separate reactants, their complex, or any intermediate that is reached before that rise's top. B3LYP-D4, with estimated thermal terms, judges which minima off the path are so reached. But where such a minimum seemed deep enough to raise the barrier, and its way in lay within about 30 kJ/mol of that top, ωB97M-V at 25 °C settles it for all methods. Every method's barrier is along the path that is lowest by ωB97M-V, which needn't be its own lowest. Rates are Eyring's, with no tunnelling or recrossing. The continuum is that of pure water at 25 °C at every temperature, which is a rough stand-in for a hot or concentrated bath, and its own entropy is counted in the energy. Bringing molecules together costs a gas's entropy here, so a barrier from the separate reactants probably grows too fast with temperature, by roughly 15 kJ/mol in 100 K, and these rates give no reliable activation energy."}, "known_errors": "These calculations missed their check against measurements, in every method. On 31 measured rates of molecules in water, ωB97M-V's barriers are 13 kJ/mol (17%) off on average, which is over a hundredfold in rate. It orders 49 of 53 clearly different pairs of molecules' rates rightly, but its differences are about as far off as the measured ones are large. Against 19 etch rates of Si, Ge and their compounds, each taken as one site's barrier, it's 27 kJ/mol (30%) off, and orders only 16 of 21 clear pairs rightly, so it doesn't predict selectivities. Its 22 activation energies are 30 kJ/mol (51%) too low on average. No molecule tested an oxidation, fluoride's attack on Si, or any bond of Si or Ge but Si–O, and nothing tested HfO₂, ZrO₂, a low-k film or any III–V compound but AlN. For Si–O bonds, ωB97M-V's barriers are 13 kJ/mol (19%) too high on average for four methylsiloxanes with H₃O⁺ and OH⁻, but 30 (30%) too low against six etch rates of silica. In our own tests, three new searches in place of the one, with an earlier and less thorough way of following them up, moved 102 barriers by 4 kJ/mol (6%) on average, 13 of them by over 10, and by at most 26. Converging and vibrating the structures again in a triple-zeta basis on every atom moved 21 smaller cases' barriers by 1.2 kJ/mol (1.4%) on average, and by at most 4. The forces leave out the grid's response. Adding it, on a finer grid, moved 34 structures' free energies by 0.3 kJ/mol on average (0.4% of a typical barrier), and by at most 3.", "separate_reactants": {"about": "The zero of every level is the cluster alone at 1 mol/L, and the etchant together with its waters at 13.8 mol/L, which is pure water's 55.3 shared among such clusters, each in the continuum.", "cluster": {"centre": "Si4", "centre's_charge": 1.84, "centre's_neighbours": [{"atoms": "Si4–O7", "group": "O(Si), which leaves", "length_ang": 1.638, "bond_order": 0.71, "charge": -1.02, "hydrogen_bonds_accepted": 0}, {"atoms": "Si4–C2", "group": "CH(C)(C)", "length_ang": 1.859, "bond_order": 0.76, "charge": -0.56, "angle_from_the_leaving_atom": 111}, {"atoms": "Si4–O5", "group": "OH", "length_ang": 1.645, "bond_order": 0.76, "charge": -0.91, "hydrogen_bonds_accepted": 0, "angle_from_the_leaving_atom": 111}, {"atoms": "Si4–O6", "group": "OH", "length_ang": 1.65, "bond_order": 0.75, "charge": -0.91, "hydrogen_bonds_accepted": 0, "angle_from_the_leaving_atom": 107}], "highest_filled_eV": -10.158, "lowest_empty_eV": 0.814}, "etchant_with_its_waters": {"molecules": "4 H₂O", "highest_filled_eV": -11.552}}, "mechanism": "associative: the centre takes a new group, and the bond breaks afterwards", "lowest_path_found": [{"point": "the reactants' complex", "molecules": "Si₂C₃H₁₂O₃ + 4 H₂O", "free_energy_at_25_C_kJ_per_mol": {"ωB97M-V": 11.0, "PBE0-D3(BJ)": 7.6, "r²SCAN-D4": 5.7, "LC-ωPBE-D3(BJ)": 12.9, "ωB97M-V in C-PCM": 10.1}, "energy_without_thermal_terms_by_ωB97M-V_kJ_per_mol": -40.6, "centre": "Si4", "centre's_charge": 1.81, "centre's_neighbours": [{"atoms": "Si4–O7", "group": "O(Si), which leaves", "length_ang": 1.64, "bond_order": 0.72, "charge": -1.01, "hydrogen_bonds_accepted": 0}, {"atoms": "Si4–C2", "group": "CH(C)(C)", "length_ang": 1.861, "bond_order": 0.76, "charge": -0.55, "angle_from_the_leaving_atom": 111}, {"atoms": "Si4–O5", "group": "OH", "length_ang": 1.654, "bond_order": 0.73, "charge": -0.91, "hydrogen_bonds_accepted": 1, "angle_from_the_leaving_atom": 104}, {"atoms": "Si4–O6", "group": "OH", "length_ang": 1.641, "bond_order": 0.78, "charge": -0.93, "hydrogen_bonds_accepted": 0, "angle_from_the_leaving_atom": 110}]}, {"point": "saddle 1", "what": "Between the two ends of its descents, Si4–O12 forms, H27 moves from O12 to O10 and H30 moves from O10 to O11.", "unstable_mode_per_cm": "738i", "that_mode_mostly_changes": ["O10–H30", "O11–H30"], "free_energy_at_25_C_kJ_per_mol": {"ωB97M-V": 107.0, "PBE0-D3(BJ)": 100.0, "r²SCAN-D4": 88.5, "LC-ωPBE-D3(BJ)": 105.9, "ωB97M-V in C-PCM": 111.6}, "energy_without_thermal_terms_by_ωB97M-V_kJ_per_mol": 46.4, "note": "By ωB97M-V, with the thermal terms, it lies under a neighbouring minimum, and so is no barrier from that side.", "centre": "Si4", "centre's_charge": 1.74, "centre's_neighbours": [{"atoms": "Si4–O7", "group": "O(Si), which leaves", "length_ang": 1.766, "bond_order": 0.55, "charge": -1.04, "hydrogen_bonds_accepted": 0}, {"atoms": "Si4–C2", "group": "CH(C)(C)", "length_ang": 1.901, "bond_order": 0.73, "charge": -0.52, "angle_from_the_leaving_atom": 96}, {"atoms": "Si4–O5", "group": "OH", "length_ang": 1.713, "bond_order": 0.66, "charge": -0.87, "hydrogen_bonds_accepted": 1, "angle_from_the_leaving_atom": 89}, {"atoms": "Si4–O6", "group": "OH", "length_ang": 1.718, "bond_order": 0.65, "charge": -0.87, "hydrogen_bonds_accepted": 1, "angle_from_the_leaving_atom": 89}, {"atoms": "Si4–O12", "group": "OH", "length_ang": 1.85, "bond_order": 0.48, "charge": -0.87, "hydrogen_bonds_accepted": 1, "angle_from_the_leaving_atom": 171}], "other_changing_bonds": [{"atoms": "O10–H27", "length_ang": 1.057, "bond_order": 0.6}, {"atoms": "O10–H30", "length_ang": 1.22, "bond_order": 0.41}, {"atoms": "O11–H30", "length_ang": 1.204, "bond_order": 0.43}, {"atoms": "O12–H27", "length_ang": 1.458, "bond_order": 0.24}]}, {"point": "intermediate 1", "what": "an adduct", "molecules": "Si₂C₃H₁₃O₄⁻ + H₃O⁺ + 2 H₂O", "free_energy_at_25_C_kJ_per_mol": {"ωB97M-V": 112.1, "PBE0-D3(BJ)": 107.2, "r²SCAN-D4": 97.5, "LC-ωPBE-D3(BJ)": 112.8, "ωB97M-V in C-PCM": 117.4}, "energy_without_thermal_terms_by_ωB97M-V_kJ_per_mol": 42.4, "centre": "Si4", "centre's_charge": 1.74, "centre's_neighbours": [{"atoms": "Si4–O7", "group": "O(Si), which leaves", "length_ang": 1.772, "bond_order": 0.54, "charge": -1.04, "hydrogen_bonds_accepted": 0}, {"atoms": "Si4–C2", "group": "CH(C)(C)", "length_ang": 1.902, "bond_order": 0.73, "charge": -0.52, "angle_from_the_leaving_atom": 96}, {"atoms": "Si4–O5", "group": "OH", "length_ang": 1.717, "bond_order": 0.65, "charge": -0.87, "hydrogen_bonds_accepted": 1, "angle_from_the_leaving_atom": 88}, {"atoms": "Si4–O6", "group": "OH", "length_ang": 1.732, "bond_order": 0.63, "charge": -0.85, "hydrogen_bonds_accepted": 1, "angle_from_the_leaving_atom": 88}, {"atoms": "Si4–O12", "group": "OH", "length_ang": 1.819, "bond_order": 0.52, "charge": -0.9, "hydrogen_bonds_accepted": 1, "angle_from_the_leaving_atom": 171}]}, {"point": "saddle 2", "what": "Between the two ends of its descents, Si4–O7 breaks and H27 moves from O10 to O7.", "unstable_mode_per_cm": "187i", "that_mode_mostly_changes": ["O7–H27", "O10–H27"], "free_energy_at_25_C_kJ_per_mol": {"ωB97M-V": 103.7, "PBE0-D3(BJ)": 103.0, "r²SCAN-D4": 94.3, "LC-ωPBE-D3(BJ)": 104.3, "ωB97M-V in C-PCM": 113.9}, "energy_without_thermal_terms_by_ωB97M-V_kJ_per_mol": 45.6, "note": "By ωB97M-V, with the thermal terms, it lies under a neighbouring minimum, and so is no barrier from that side.", "centre": "Si4", "centre's_charge": 1.76, "centre's_neighbours": [{"atoms": "Si4–O7", "group": "O(Si), which leaves", "length_ang": 1.886, "bond_order": 0.42, "charge": -0.95, "hydrogen_bonds_accepted": 1}, {"atoms": "Si4–C2", "group": "CH(C)(C)", "length_ang": 1.9, "bond_order": 0.72, "charge": -0.53, "angle_from_the_leaving_atom": 93}, {"atoms": "Si4–O5", "group": "OH", "length_ang": 1.779, "bond_order": 0.58, "charge": -0.97, "hydrogen_bonds_accepted": 0, "angle_from_the_leaving_atom": 170}, {"atoms": "Si4–O6", "group": "OH", "length_ang": 1.694, "bond_order": 0.69, "charge": -0.9, "hydrogen_bonds_accepted": 0, "angle_from_the_leaving_atom": 85}, {"atoms": "Si4–O9", "group": "OH", "length_ang": 1.709, "bond_order": 0.66, "charge": -0.87, "hydrogen_bonds_accepted": 1, "angle_from_the_leaving_atom": 85}], "other_changing_bonds": [{"atoms": "O7–H27", "length_ang": 1.32, "bond_order": 0.32}, {"atoms": "O10–H27", "length_ang": 1.119, "bond_order": 0.52}]}, {"point": "the products' complex", "molecules": "SiC₃H₁₀O₃ + SiH₄O + 3 H₂O", "free_energy_at_25_C_kJ_per_mol": {"ωB97M-V": 30.6, "PBE0-D3(BJ)": 25.5, "r²SCAN-D4": 23.0, "LC-ωPBE-D3(BJ)": 32.2, "ωB97M-V in C-PCM": 35.5}, "energy_without_thermal_terms_by_ωB97M-V_kJ_per_mol": -24.4, "centre": "Si4", "centre's_charge": 1.82, "centre's_neighbours": [{"atoms": "Si4–O7", "group": "OH(Si), which leaves", "length_ang": 3.743, "bond_order": 0, "charge": -0.88, "hydrogen_bonds_accepted": 2}, {"atoms": "Si4–C2", "group": "CH(C)(C)", "length_ang": 1.863, "bond_order": 0.75, "charge": -0.56}, {"atoms": "Si4–O5", "group": "OH", "length_ang": 1.644, "bond_order": 0.76, "charge": -0.92, "hydrogen_bonds_accepted": 0}, {"atoms": "Si4–O6", "group": "OH", "length_ang": 1.654, "bond_order": 0.74, "charge": -0.91, "hydrogen_bonds_accepted": 0}, {"atoms": "Si4–O10", "group": "OH", "length_ang": 1.652, "bond_order": 0.74, "charge": -0.91, "hydrogen_bonds_accepted": 1}]}], "barrier": {"at_25_C_kJ_per_mol": {"ωB97M-V": 112.1, "PBE0-D3(BJ)": 107.2, "r²SCAN-D4": 97.5, "LC-ωPBE-D3(BJ)": 112.8, "ωB97M-V in C-PCM": 117.4}, "range_over_the_methods_kJ_per_mol": 19.9, "that_range_as_percent_of_ωB97M-V's_barrier": 18, "by_ωB97M-V_it_runs": "from the separate reactants to intermediate 1", "its_parts_by_ωB97M-V_kJ_per_mol": {"energy_in_a_vacuum": 29.9, "the_continuum": 12.6, "zero_point_energy": 15.9, "thermal_enthalpy": -7.0, "minus_T_times_entropy": 60.8}, "the_same_rise_by_the_structures'_B3LYP-D4_kJ_per_mol": 117.6}, "rates": [{"celsius": 25, "barrier_by_ωB97M-V_kJ_per_mol": 112.1, "log10_of_the_rate_per_second_in_pure_water": {"ωB97M-V": -6.9, "PBE0-D3(BJ)": -6.0, "r²SCAN-D4": -4.3, "LC-ωPBE-D3(BJ)": -7.0, "ωB97M-V in C-PCM": -7.8}}, {"celsius": 80, "barrier_by_ωB97M-V_kJ_per_mol": 123.5, "log10_of_the_rate_per_second_in_pure_water": {"ωB97M-V": -5.4, "PBE0-D3(BJ)": -4.7, "r²SCAN-D4": -3.2, "LC-ωPBE-D3(BJ)": -5.5, "ωB97M-V in C-PCM": -6.2}}, {"celsius": 160, "barrier_by_ωB97M-V_kJ_per_mol": 140.0, "log10_of_the_rate_per_second_in_pure_water": {"ωB97M-V": -3.9, "PBE0-D3(BJ)": -3.3, "r²SCAN-D4": -2.2, "LC-ωPBE-D3(BJ)": -4.0, "ωB97M-V in C-PCM": -4.6}}], "net_reaction": {"about": "That bond's reaction with the neutral reagent, between separate molecules in the continuum with no explicit water, each at 1 mol/L but for water, which is pure. Against eight measured equilibria, ωB97M-V's net reactions are 28 kJ/mol (109%) too favourable for the four in which HF replaces a borate's OH, and 6 (47%) off on average for the rest.", "smiles": "CC(C)[Si](O)(O)O[SiH3] + O >> CC(C)[Si](O)(O)O + O[SiH3]", "free_energy_at_25_C_kJ_per_mol": {"ωB97M-V": 6.9, "PBE0-D3(BJ)": 7.6, "r²SCAN-D4": 5.8, "LC-ωPBE-D3(BJ)": 9.7, "CCSD(T)": 8.5, "ωB97M-V in C-PCM": 7.9}, "energy_without_thermal_terms_by_ωB97M-V_kJ_per_mol": 20.5}, "other_saddles_or_held_points": {"about": "These are the structures' own B3LYP-D4 energies, with no thermal terms, above the reactants' complex. None is on the paths above.", "list": [{"between": ["the reactants' complex", "an adduct"], "is_a_saddle": true, "energy_kJ_per_mol": 68.2, "changing_bonds_ang": ["Si–O 2.26"]}, {"between": ["the products' complex", "an adduct"], "is_a_saddle": true, "energy_kJ_per_mol": 115.0, "changing_bonds_ang": ["Si–O 1.83", "O–H 1.53", "O–H 1.53", "O–H 1.18", "O–H 1.03", "O–H 1.24", "O–H 1.03"]}, {"between": ["the reactants' complex", "the products' complex"], "is_a_saddle": true, "energy_kJ_per_mol": 120.3, "changing_bonds_ang": ["Si–O 1.84", "O–H 1.54", "O–H 1.21", "O–H 1.03", "O–H 1.22", "O–H 1.03", "O–H 1.55"]}]}, "starts_in_the_search": 9722, "series": ["Si(OH)₂R–OSiH₃, in which what changes is the group R on the centre", "Si(CH(CH₃)₂)(OH)₂–OSiH₃ with each etchant"], "structures_ang": {"the separate cluster": ["C 0.489 1.244 1.410", "C -0.796 0.707 0.752", "C -1.245 1.603 -0.417", "Si -0.623 -1.065 0.216", "O -0.249 -1.964 1.542", "O -2.016 -1.709 -0.389", "O 0.529 -1.221 -0.938", "Si 2.057 -0.969 -1.486", "H 1.330 1.260 0.697", "H 0.796 0.638 2.276", "H 0.341 2.280 1.758", "H -1.598 0.706 1.514", "H -1.399 2.640 -0.074", "H -2.189 1.257 -0.868", "H -0.483 1.630 -1.214", "H -0.163 -2.925 1.452", "H -2.326 -1.414 -1.258", "H 3.034 -1.170 -0.388", "H 2.326 -1.938 -2.574", "H 2.184 0.412 -2.010"], "the reactants' complex": ["C -1.827 -2.753 -0.061", "C -1.668 -1.466 -0.890", "C -2.849 -0.503 -0.667", "Si -0.027 -0.645 -0.579", "O 0.146 -0.094 0.971", "O 0.149 0.587 -1.648", "O 1.201 -1.716 -0.765", "Si 2.269 -2.754 -0.072", "O 2.713 0.873 1.331", "O -0.057 3.900 0.058", "O 2.053 2.378 -0.835", "O -1.317 2.044 1.610", "H -1.017 -3.474 -0.254", "H -2.782 -3.253 -0.296", "H -1.829 -2.534 1.020", "H -1.654 -1.748 -1.961", "H -3.805 -0.994 -0.917", "H -2.910 -0.185 0.387", "H -2.766 0.405 -1.285", "H -0.429 0.677 1.242", "H 0.863 1.246 -1.465", "H 2.064 -4.107 -0.643", "H 3.651 -2.304 -0.366", "H 2.068 -2.804 1.396", "H 1.802 0.495 1.354", "H 2.816 1.346 2.171", "H 0.261 4.667 0.557", "H -0.905 2.755 1.055", "H 2.798 2.676 -1.379", "H 0.756 3.448 -0.271", "H 2.442 1.908 -0.052", "H -2.212 1.930 1.254"], "saddle 1": ["C -1.978 -1.846 -1.671", "C -1.898 -1.014 -0.384", "C -2.090 -1.906 0.857", "Si -0.328 0.040 -0.191", "O 0.679 -0.085 1.189", "O 0.001 1.236 -1.381", "O 0.760 -1.067 -1.033", "Si 1.789 -2.250 -0.624", "O 3.046 1.276 0.920", "O -0.072 3.474 1.392", "O 1.586 3.111 -0.324", "O -1.234 1.339 0.766", "H -1.222 -2.647 -1.682", "H -1.818 -1.231 -2.572", "H -2.968 -2.325 -1.766", "H -2.744 -0.303 -0.407", "H -3.031 -2.480 0.793", "H -1.269 -2.636 0.954", "H -2.121 -1.320 1.789", "H 0.316 0.373 1.960", "H 0.503 0.844 -2.112", "H 2.061 -3.088 -1.824", "H 3.100 -1.726 -0.146", "H 1.257 -3.149 0.437", "H 2.261 0.681 1.031", "H 3.673 0.770 0.381", "H -0.599 2.578 1.199", "H 0.303 3.400 2.284", "H 2.270 2.508 0.098", "H 0.823 3.377 0.568", "H 1.021 2.475 -0.859", "H -2.074 1.589 0.358"], "intermediate 1": ["C -2.619 -1.141 -1.381", "C -1.924 -1.044 -0.017", "C -1.600 -2.447 0.532", "Si -0.367 0.047 0.042", "O 1.157 -0.541 0.571", "O -0.524 1.717 -0.389", "O 0.152 -0.279 -1.620", "Si 1.164 -1.302 -2.363", "O 3.142 1.262 0.047", "O 0.810 2.343 2.970", "O 1.410 3.080 0.628", "O -0.646 0.525 1.775", "H -2.000 -1.683 -2.113", "H -2.838 -0.148 -1.807", "H -3.577 -1.684 -1.294", "H -2.644 -0.581 0.682", "H -2.506 -3.078 0.573", "H -0.869 -2.968 -0.109", "H -1.178 -2.407 1.549", "H 1.219 -0.580 1.537", "H -0.440 1.819 -1.350", "H 1.098 -2.688 -1.822", "H 0.808 -1.371 -3.808", "H 2.586 -0.862 -2.281", "H 3.419 1.218 -0.882", "H 2.498 0.515 0.166", "H 0.252 1.589 2.585", "H 1.539 1.918 3.449", "H 2.188 2.470 0.356", "H 1.259 2.885 1.639", "H 0.593 2.634 0.188", "H -1.562 0.782 1.948"], "saddle 2": ["C 1.116 -0.492 1.736", "C 1.592 0.154 0.421", "C 1.322 1.665 0.415", "Si 0.958 -0.831 -1.075", "O 2.246 -2.058 -1.045", "O 1.372 -0.280 -2.622", "O -0.566 0.260 -1.286", "Si -0.912 1.232 -2.574", "O -0.161 -2.104 -0.853", "O -2.248 0.343 0.475", "O -2.168 -2.209 0.932", "O -1.570 1.842 2.542", "H 1.549 0.023 2.612", "H 1.402 -1.554 1.800", "H 0.021 -0.441 1.835", "H 2.690 0.026 0.381", "H 1.854 2.158 1.247", "H 0.253 1.890 0.528", "H 1.660 2.138 -0.521", "H 3.138 -1.691 -0.973", "H 2.133 -0.740 -3.003", "H 0.110 2.277 -2.816", "H -1.150 0.473 -3.827", "H -2.183 1.924 -2.224", "H 0.312 -2.943 -0.746", "H -1.438 -2.253 0.256", "H -1.444 0.328 -0.304", "H -1.964 0.889 1.270", "H -2.910 -2.702 0.549", "H -2.335 -0.623 0.765", "H -0.632 1.704 2.754", "H -2.046 1.594 3.351"], "the products' complex": ["C -3.540 -0.753 0.437", "C -2.437 -0.075 -0.396", "C -2.099 1.323 0.153", "Si -0.928 -1.151 -0.590", "O 0.193 -0.521 -1.615", "O -1.281 -2.592 -1.320", "O 1.868 1.330 -0.412", "Si 2.115 2.847 -1.043", "O 3.545 -0.897 -0.451", "O -0.271 -1.384 0.908", "O 2.043 -2.713 0.932", "O 0.949 0.841 2.000", "H -3.211 -0.912 1.478", "H -4.447 -0.126 0.470", "H -3.830 -1.734 0.024", "H -2.817 0.049 -1.429", "H -1.311 1.823 -0.433", "H -2.990 1.973 0.138", "H -1.752 1.267 1.197", "H 0.794 0.167 -1.250", "H -2.006 -3.120 -0.954", "H 0.857 3.634 -1.015", "H 3.158 3.572 -0.276", "H 2.558 2.646 -2.440", "H 4.372 -0.665 -0.003", "H 3.016 -0.068 -0.458", "H 0.411 0.059 1.728", "H 0.563 -1.935 0.944", "H 2.630 -2.094 0.425", "H 2.013 -3.525 0.404", "H 1.531 1.238 0.534", "H 0.304 1.495 2.313"]}, "run_times": ["search by a learned potential (OrbMol-v2) plus a model of solvation (32 atoms): 1,059 s on 32 vCPUs (AMD EPYC).", "convergence of saddles, with the descents to their ends, by B3LYP-D4 in C-PCM water, in PySCF, 5 runs (32 atoms): 696 to 1,070 s each on 8 vCPUs (AMD EPYC, Intel Xeon).", "relaxation of the lowest candidates by B3LYP-D4 in C-PCM water, in PySCF, 4 runs (20 to 32 atoms): 203 to 537 s each on 8 vCPUs (AMD EPYC, Intel Xeon).", "vibrations by B3LYP-D4 in C-PCM water, in PySCF, 5 runs (32 atoms): 545 to 953 s each on 32 vCPUs (AMD EPYC, Intel Xeon).", "def2-TZVPD single points in PySCF, in four functionals in SMD water, and in ωB97M-V also in C-PCM and a vacuum, 7 runs (32 atoms): 516 to 831 s each on 8 vCPUs (AMD EPYC, Intel Xeon).", "search by a learned potential (OrbMol-v2) plus a model of solvation, 3 runs (12 to 20 atoms): 78 to 364 s each on 16 vCPUs (AMD EPYC).", "vibrations by B3LYP-D4 in C-PCM water, in PySCF, 2 runs (17 to 20 atoms): 165 to 254 s each on 16 vCPUs (AMD EPYC, Intel Xeon).", "relaxation of the lowest candidates by B3LYP-D4 in C-PCM water, in PySCF, 4 runs (3 to 17 atoms): 17 to 207 s each on 4 vCPUs (AMD EPYC).", "vibrations by B3LYP-D4 in C-PCM water, in PySCF, 3 runs (3 to 12 atoms): 7 to 235 s each on 4 vCPUs (AMD EPYC, Intel Xeon).", "search by a learned potential (OrbMol-v2) plus a model of solvation, 2 runs (3 to 6 atoms): 10 to 18 s each on 4 vCPUs (AMD EPYC).", "def2-TZVPD single points in PySCF, in four functionals in SMD water, and in ωB97M-V also in C-PCM and a vacuum, 5 runs (3 to 20 atoms): 18 to 380 s each on 4 vCPUs (AMD EPYC)."]}